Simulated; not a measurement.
{"formula": "ZrSiO4", "space_group": "I4_1/amd", "property": "a dopant's or impurity's charge states, levels and formation energy", "of": {"defect": "interstitial Zn"}, "series": ["Guests between the atoms in ZrSiO4 (I4_1/amd)", "Zn between the atoms in different crystals"], "results": {"r²SCAN": {"method": {"name": "r²SCAN supercell at one k-point, searched from several starting structures in PBEsol, corrected for its size, and set against HSE06's band edges, with the energies of the states that are stable or nearly so from a larger supercell of 252 atoms", "program": "VASP 6.6.1 for the supercells and the alignment of the band edges, and our DFT code for the host's permittivities, gap in HSE06 and competing phases, with our own scripts for the search, the relaxations and the size correction", "known_error": "As it's run here, against 10 measured levels of interstitials (all in Si or Ge), this method was 0.08 eV off on average, or 7% of the gap (18% at worst), where guessing mid-gap is 27% off. Any that it didn't find in the gap (2) count as at its edge. That passed our mark. The tests of the method as it's run here weren't blind: the calculation, and our rules for which values count, were refined after results on those cases had been seen, though nothing was fitted to them. Formation energies were checked only for 8 interstitial 3d metals in Si, and were 0.43 eV (16%) from measured ones on average, and mostly too low.", "formation_energies": "They are VASP's, all lowered by 0.14 eV, which is our DFT code's difference from it on single points at a charge of +2, each with its own elements. That is because VASP's PAW files here are lighter."}, "values": {"host_band_gap_in_HSE06_eV": 6.45, "stable_charges": [2, 1, 0], "further_charges_may_be_stable": true, "transition_levels": [{"charges": "+2/+1", "above_valence_band_eV": 5.1, "below_conduction_band_eV": 1.35}, {"charges": "+1/0", "above_valence_band_eV": 5.12, "below_conduction_band_eV": 1.33}], "formation_energy_with_fermi_level_at_valence_band_top_eV": {"+2": -4.19, "+1": 0.91, "0": 6.03}, "formation_energy_with_fermi_level_in_mid_gap_eV": 2.26, "growth_for_these_energies": {"favours_the_defect": "most", "chemical_potentials_from_elements_at_0_K_eV": {"Zn": 0.0}, "in_equilibrium_with": ["elemental Zn"]}, "unpaired_electrons": {"+2": 0, "+1": 1, "0": 0}, "capture_of_a_carrier": {"charge_before": 1, "captures": "hole", "zero_phonon_line_eV": 5.1, "relaxation_energy_eV": 1.13, "mean_phonon_energy_meV": 77, "huang_rhys_factor": null, "classical_barrier_to_nonradiative_capture_eV": 3.47, "emission_peak_if_radiative_eV": 3.97, "emission_width_at_300_K_eV": 0.73}}, "bader_charges": {"method": "Bader's partition of r²SCAN's density in our DFT code, on VASP's structures and spins, in units of e. They are usually much smaller than formal charges.", "by_the_cell's_charge": {"+2": {"guest": 1.31, "nearest_neighbours": [{"element": "O", "count": 6, "mean_charge": -1.52, "in_the_perfect_crystal": -1.52}]}, "+1": {"guest": 1.14, "nearest_neighbours": [{"element": "O", "count": 4, "mean_charge": -1.51, "in_the_perfect_crystal": -1.52}]}, "0": {"guest": 0.48, "nearest_neighbours": [{"element": "O", "count": 3, "mean_charge": -1.52, "in_the_perfect_crystal": -1.52}]}, "−1": {"guest": 0.38, "nearest_neighbours": [{"element": "Si", "count": 1, "mean_charge": 2.89, "in_the_perfect_crystal": 3.32}, {"element": "O", "count": 3, "mean_charge": -1.53, "in_the_perfect_crystal": -1.52}]}, "−2": {"guest": 0.44, "nearest_neighbours": [{"element": "O", "count": 2, "mean_charge": -1.38, "in_the_perfect_crystal": -1.52}]}}}, "second_code": {"method": "Our DFT code repeated the stable states in r²SCAN as single points on VASP's structures and spins, with its own PAW files and its own energies of the elements. It then searched each for a lower electronic state, with the spin free and the atoms held. The structures, the band edges, any change in a larger supercell and any hydrogen-like estimate are taken from the first calculation, so those aren't checked.", "levels_above_valence_band": {"(+2/+1)": {"VASP_eV": 5.1, "dft_eV": 5.11, "difference_as_percent_of_the_gap": 0.2}, "(+1/0)": {"VASP_eV": 5.12, "dft_eV": 5.16, "difference_as_percent_of_the_gap": 0.7}}, "formation_energy_from_the_elements_in_mid_gap": {"VASP_eV": 2.39, "dft_eV": 2.26, "difference_as_percent": -5.7}, "search_by_charge": {"+2": "It found no state more than 0.05 eV lower.", "+1": "It found no state more than 0.05 eV lower.", "0": "It found no state more than 0.05 eV lower.", "−1": "It found no state more than 0.05 eV lower.", "−2": "It found no state more than 0.05 eV lower."}}, "g0w0": {"method": "Our DFT code ran G₀W₀ from r²SCAN, without spin–orbit coupling, on the host's own cell, with a k-mesh of 3×3×3, and on the defect's closed shells, with the supercell's 96 sites and one k-point. A closed shell's quasiparticle gives the level with the atoms held, and our own code corrects that for the cell's size, taking its charge as a point. VASP's energy of the relaxation that follows is added where an electron leaves, and subtracted where one arrives. A level that takes several electrons at once is the mean of its steps. These levels weren't converged in the cell's size or checked against measurements, and a d or f level can depend strongly on the functional from which G₀W₀ starts.", "host's_gap_eV": 7.19, "levels": {"(+2/+1)": {"r²SCAN's_level_as_percent_of_HSE06's_gap": 79, "G₀W₀'s_level_above_its_valence_band_eV": 5.68, "as_percent_of_its_gap": 79, "steps": [{"from_charge": 2, "to_charge": 1, "G₀W₀'s_level_with_the_atoms_held_eV": 6.4, "r²SCAN's_relaxation_energy_eV": 0.68, "change_in_a_larger_supercell_eV": -0.04}]}, "(+1/0)": {"r²SCAN's_level_as_percent_of_HSE06's_gap": 79, "G₀W₀'s_level_above_its_valence_band_eV": 5.46, "as_percent_of_its_gap": 76, "steps": [{"from_charge": 0, "to_charge": 1, "G₀W₀'s_level_with_the_atoms_held_eV": 3.75, "r²SCAN's_relaxation_energy_eV": 1.72, "change_in_a_larger_supercell_eV": -0.01}]}}}}, "HSE06": {"method": {"name": "HSE06 supercell at one k-point, with the atoms relaxed from where r²SCAN left them after a search in PBEsol, and also from where the other hybrid did, and corrected for its size, with r²SCAN's changes of energy in a larger supercell of 252 atoms", "program": "Our DFT code, after the semilocal runs in VASP 6.6.1, with our own scripts for the search, the relaxations and the size correction", "known_error": "As it's run here, against 9 measured levels of interstitials (all in Si or Ge), this method was 0.13 eV off on average, or 12% of the gap (28% at worst), where guessing mid-gap is 26% off. Any that it didn't find in the gap (2) count as at its edge. That missed our pass mark, since it lacked over a fifth of the levels. It gave no value for 1 more. The tests of the method as it's run here weren't blind: the calculation, and our rules for which values count, were refined after results on those cases had been seen, though nothing was fitted to them."}, "values": {"host_band_gap_eV": 6.46, "stable_charges": null, "transition_levels": [{"charges": "+2/+1", "above_valence_band_eV": 5.08, "below_conduction_band_eV": 1.38}, {"charges": "+1/0", "above_valence_band_eV": 5.37, "below_conduction_band_eV": 1.09}, {"charges": "0/-1", "above_valence_band_eV": null, "below_conduction_band_eV": null}, {"charges": "-1/-2", "above_valence_band_eV": null, "below_conduction_band_eV": null}], "capture_of_a_carrier": {"charge_before": 1, "captures": "hole", "zero_phonon_line_eV": 5.08, "relaxation_energy_eV": 1.04, "mean_phonon_energy_meV": 83, "huang_rhys_factor": null, "classical_barrier_to_nonradiative_capture_eV": 3.94, "emission_peak_if_radiative_eV": 4.04, "emission_width_at_300_K_eV": 0.72}}}, "DD-RSH-CAM": {"method": {"name": "DD-RSH-CAM supercell at one k-point, with the atoms relaxed from where r²SCAN left them after a search in PBEsol, and corrected for its size, with r²SCAN's changes of energy in a larger supercell of 252 atoms", "program": "Our DFT code, after the semilocal runs in VASP 6.6.1, with our own scripts for the search, the relaxations and the size correction", "known_error": "As it's run here, against 9 measured levels of interstitials (all in Si or Ge), this method was 0.23 eV off on average, or 20% of the gap (54% at worst), and mostly too high, where guessing mid-gap is 26% off. Any that it didn't find in the gap (2) count as at its edge. That missed our pass mark, since it lacked over a fifth of the levels. It gave no value for 1 more. The tests of the method as it's run here weren't blind: the calculation, and our rules for which values count, were refined after results on those cases had been seen, though nothing was fitted to them."}, "values": {"host_band_gap_eV": 8.0, "stable_charges": null, "transition_levels": [{"charges": "+2/+1", "above_valence_band_eV": 6.03, "below_conduction_band_eV": 1.97}, {"charges": "+1/0", "above_valence_band_eV": 6.83, "below_conduction_band_eV": 1.17}, {"charges": "0/-1", "above_valence_band_eV": null, "below_conduction_band_eV": null}, {"charges": "-1/-2", "above_valence_band_eV": null, "below_conduction_band_eV": null}, {"charges": "-2/-4", "above_valence_band_eV": null, "below_conduction_band_eV": null}], "capture_of_a_carrier": {"charge_before": 1, "captures": "hole", "zero_phonon_line_eV": 6.03, "relaxation_energy_eV": 1.14, "mean_phonon_energy_meV": 85, "huang_rhys_factor": null, "classical_barrier_to_nonradiative_capture_eV": 5.25, "emission_peak_if_radiative_eV": 4.89, "emission_width_at_300_K_eV": 0.76}}}}, "agreement": "This defect has no settled list of stable charges in HSE06 or DD-RSH-CAM, so the functionals aren't compared on those, or on whether it has donor or acceptor levels. Of the levels that can be compared, (+1/0) differs most: r²SCAN, HSE06 and DD-RSH-CAM put it 79%, 83% and 85% of the way up their gaps, and differ by 6% of the gap. Levels that aren't settled in HSE06 and DD-RSH-CAM are left out of this comparison, and may differ more. These results aren't independent: the hybrids start from r²SCAN's structures and spins, or from each other's, and try no other charge, and r²SCAN takes HSE06's band edges.", "formation_energy_from_the_elements_in_mid_gap": {"about": "The guest comes from its element at 0 K, and any atom that it replaces returns to its own, so no compound limits their chemical potentials. The Fermi level is in the middle of HSE06's gap, and each method has its own lowest charge there. The elements have r²SCAN's structures and magnetic orders in each method, but for weak moments and moves worth under 0.05 eV, and any change that r²SCAN found in a larger supercell is added in each. Unless it's noted otherwise, the r²SCAN and rev-vdW-DF2 values are VASP's, shifted by our DFT code's difference from it on single points in r²SCAN. The HSE06 value comes from the same code and supercells as its levels, with no dispersion forces. The rev-vdW-DF2 value comes from single points in VASP on r²SCAN's structures and spins, at each charge within 0.5 eV of the lowest in r²SCAN. HSE06's and rev-vdW-DF2's formation energies haven't been checked against measurements.", "r²SCAN": {"program": "VASP, shifted towards our DFT code", "charge": 2, "energy_eV": 2.26}, "HSE06": {"program": "our DFT code", "charge": 2, "energy_eV": 2.28, "by_charge_with_fermi_level_at_valence_band_top_eV": {"+2": -4.18, "+1": 0.91, "0": 6.28}}, "rev-vdW-DF2": {"program": "VASP, shifted towards our DFT code", "charge": 2, "energy_eV": 2.55}, "agreement": {"on_the_sign": "they agree", "spread_eV": 0.29, "spread_as_percent_of_the_mean_size": 12}}, "explaining_quantities": {"about": "These are for the first supercell, and the charges that came out stable, except those whose energy is only an estimate. Each functional relaxes from the last one's structure, and stops once it's predicted to gain under 8 meV more (16 in r²SCAN, after its first step), so distances may be a few hundredths of an Å off its own minimum, or still the last one's. One k-point can split bonds that should be equal, by as much as 6% for a soft centre in a narrow gap, and so a splitting of that size doesn't show a real distortion. A guest's move off its site may be false too. Orbitals are Kohn–Sham ones at the supercell's one k-point, which misses the band edges, and count from that functional's own valence-band top with no correction for the cell's charge, so they aren't transition levels. The nearest atoms needn't all be bonded.", "host_band_edges_on_r²SCAN's_structure_with_the_mean_potentials_aligned": {"r²SCAN": {"valence_band_top_eV": 0.0, "conduction_band_bottom_eV": 5.23}, "HSE06": {"valence_band_top_eV": -0.82, "conduction_band_bottom_eV": 5.63}}, "host_static_permittivity_in_r²SCAN_principal_values": [11.9, 12.6, 12.6], "r²SCAN": {"moments_and_shares": "within VASP's atomic spheres", "by_charge": {"+2": {"nearest_atoms_Å": {"O": [1.91, 1.91, 2.07, 2.08, 2.23, 2.24]}, "largest_move_of_a_host_atom_Å": 0.22, "the_cell's_moment_μB": 0, "highest_filled_orbital": {"eV": -0.09, "percent_on_the_guest": 2}, "lowest_empty_orbital": {"eV": 4.98, "percent_on_the_guest": 3}}, "+1": {"nearest_atoms_Å": {"O": [1.99, 2.0, 2.01, 2.01]}, "largest_move_of_a_host_atom_Å": 0.26, "the_cell's_moment_μB": 1, "moment_on_the_guest_μB": 0.13, "highest_filled_orbital": {"eV": 4.36, "percent_on_the_guest": 15}, "lowest_empty_orbital": {"eV": 5.1, "percent_on_the_guest": 1}}, "0": {"nearest_atoms_Å": {"O": [2.02, 2.09, 2.09], "Si": [2.48]}, "largest_move_of_a_host_atom_Å": 0.84, "the_cell's_moment_μB": 0, "highest_filled_orbital": {"eV": 3.31, "percent_on_the_guest": 28}, "lowest_empty_orbital": {"eV": 5.08, "percent_on_the_guest": 1}}, "-1": {"is_settled": false, "nearest_atoms_Å": {"O": [2.03, 2.13, 2.21, 2.52], "Si": [2.31]}, "largest_move_of_a_host_atom_Å": 1.39, "the_cell's_moment_μB": 1, "moment_on_the_guest_μB": 0.07, "highest_filled_orbital": {"eV": 4.52, "percent_on_the_guest": 11}, "lowest_empty_orbital": {"eV": 5.05, "percent_on_the_guest": 6}}, "-2": {"is_settled": false, "nearest_atoms_Å": {"O": [1.92, 1.95, 2.37], "Si": [2.63]}, "largest_move_of_a_host_atom_Å": 1.14, "the_cell's_moment_μB": 0, "highest_filled_orbital": {"eV": 3.34, "percent_on_the_guest": 28}, "lowest_empty_orbital": {"eV": 5.05, "percent_on_the_guest": 1}}}}, "HSE06": {"moments_and_shares": "Hirshfeld's and Voronoi's, in our DFT code", "by_charge": {"+2": {"is_settled": false, "nearest_atoms_Å": {"O": [1.9, 1.9, 2.07, 2.07, 2.24, 2.25]}, "largest_move_of_a_host_atom_Å": 0.22, "the_cell's_moment_μB": 0, "highest_filled_orbital": {"eV": -0.09, "percent_on_the_guest": 1}, "lowest_empty_orbital": {"eV": 6.2, "percent_on_the_guest": 3}}, "+1": {"is_settled": false, "nearest_atoms_Å": {"O": [1.94, 1.96, 1.98, 1.99]}, "largest_move_of_a_host_atom_Å": 0.23, "the_cell's_moment_μB": 1, "moment_on_the_guest_μB": 0.11, "highest_filled_orbital": {"eV": 4.86, "percent_on_the_guest": 11}, "lowest_empty_orbital": {"eV": 6.35, "percent_on_the_guest": 1}}, "0": {"is_settled": false, "nearest_atoms_Å": {"O": [2.0, 2.08, 2.08], "Si": [2.47]}, "largest_move_of_a_host_atom_Å": 0.82, "the_cell's_moment_μB": 0, "highest_filled_orbital": {"eV": 3.87, "percent_on_the_guest": 29}, "lowest_empty_orbital": {"eV": 6.28, "percent_on_the_guest": 3}}, "-1": {"is_settled": false, "nearest_atoms_Å": {"O": [2.02, 2.12, 2.22, 2.46], "Si": [2.34]}, "largest_move_of_a_host_atom_Å": 1.4, "the_cell's_moment_μB": 1, "moment_on_the_guest_μB": 0.1, "highest_filled_orbital": {"eV": 4.98, "percent_on_the_guest": 12}, "lowest_empty_orbital": {"eV": 6.23, "percent_on_the_guest": 7}}, "-2": {"is_settled": false, "nearest_atoms_Å": {"O": [1.92, 1.94, 2.35], "Zr": [2.69]}, "largest_move_of_a_host_atom_Å": 1.15, "the_cell's_moment_μB": 0, "highest_filled_orbital": {"eV": 3.94, "percent_on_the_guest": 29}, "lowest_empty_orbital": {"eV": 6.28, "percent_on_the_guest": 1}}}}, "DD-RSH-CAM": {"moments_and_shares": "Hirshfeld's and Voronoi's, in our DFT code", "by_charge": {"+2": {"is_settled": false, "nearest_atoms_Å": {"O": [1.89, 1.89, 2.06, 2.07, 2.23, 2.24]}, "largest_move_of_a_host_atom_Å": 0.23, "the_cell's_moment_μB": 0, "highest_filled_orbital": {"eV": -0.09, "percent_on_the_guest": 0}, "lowest_empty_orbital": {"eV": 7.74, "percent_on_the_guest": 3}}, "+1": {"is_settled": false, "nearest_atoms_Å": {"O": [1.92, 1.93, 1.98, 2.0]}, "largest_move_of_a_host_atom_Å": 0.24, "the_cell's_moment_μB": 1, "moment_on_the_guest_μB": 0.09, "highest_filled_orbital": {"eV": 5.16, "percent_on_the_guest": 9}, "lowest_empty_orbital": {"eV": 7.85, "percent_on_the_guest": 1}}, "0": {"is_settled": false, "nearest_atoms_Å": {"O": [2.0, 2.06, 2.06], "Si": [2.47]}, "largest_move_of_a_host_atom_Å": 0.74, "the_cell's_moment_μB": 0, "highest_filled_orbital": {"eV": 4.6, "percent_on_the_guest": 29}, "lowest_empty_orbital": {"eV": 7.79, "percent_on_the_guest": 5}}, "-1": {"is_settled": false, "nearest_atoms_Å": {"O": [2.02, 2.09, 2.22, 2.42], "Si": [2.36]}, "largest_move_of_a_host_atom_Å": 1.43, "the_cell's_moment_μB": 1, "moment_on_the_guest_μB": 0.09, "highest_filled_orbital": {"eV": 5.37, "percent_on_the_guest": 11}, "lowest_empty_orbital": {"eV": 7.73, "percent_on_the_guest": 7}}, "-2": {"is_settled": false, "nearest_atoms_Å": {"O": [1.92, 1.94, 2.31], "Zr": [2.69]}, "largest_move_of_a_host_atom_Å": 1.14, "the_cell's_moment_μB": 0, "highest_filled_orbital": {"eV": 4.65, "percent_on_the_guest": 29}, "lowest_empty_orbital": {"eV": 7.8, "percent_on_the_guest": 1}}, "-4": {"is_settled": false, "nearest_atoms_Å": {"Si": [2.36, 2.4], "O": [2.39, 2.42, 2.47, 2.54], "Zr": [2.74, 2.75]}, "largest_move_of_a_host_atom_Å": 1.42, "the_cell's_moment_μB": 0, "highest_filled_orbital": {"eV": 5.52, "percent_on_the_guest": 10}, "lowest_empty_orbital": {"eV": 7.77, "percent_on_the_guest": 6}}}}}, "structure": {"host": {"relaxed_in": "r²SCAN", "relaxed_by": "our DFT code", "origin_choice": 2, "cell": {"a": 6.623, "c": 5.988}, "sites": [["Zr", "4a", 0, 0.75, 0.125], ["Si", "4b", 0, 0.25, 0.375], ["O", "16h", 0, 0.066, 0.1958]], "starting_structure": "a measured one from the Crystallography Open Database"}, "defect_in_r²SCAN": {"supercell_vectors_Å": [[6.623, -6.623, 5.988], [6.623, 6.623, 5.988], [-6.623, -6.623, 5.988]], "the_16_nearest_atoms_from_the_guest_by_charge_Å": {"+2": [["O", -1.86, 0.33, -0.28], ["O", 1.86, 0.33, 0.3], ["O", 0.41, -1.68, -1.14], ["O", -0.42, -1.68, 1.15], ["O", 0.42, 1.45, -1.64], ["O", -0.42, 1.45, 1.66], ["Si", 1.79, 1.63, -0.76], ["Si", -1.79, 1.63, 0.77], ["Zr", -1.81, -1.92, -0.8], ["Zr", 1.81, -1.92, 0.81], ["O", -1.68, -0.57, -2.63], ["O", 1.68, -0.57, 2.64], ["Zr", -1.71, 1.56, -2.27], ["Zr", 1.71, 1.56, 2.29], ["Si", 1.65, -1.77, -2.23], ["O", -1.74, 2.78, -0.34]], "+1": [["O", -0.44, 1.69, 0.94], ["O", -0.52, -1.89, 0.41], ["O", 1.87, 0.53, -0.5], ["O", -1.66, 0.45, -1.03], ["O", 1.63, -0.4, 1.87], ["Si", -1.77, 1.79, -0.05], ["Zr", 1.8, -1.79, -0.06], ["O", 0.41, -1.64, -1.97], ["Si", -1.75, -1.73, 1.47], ["Zr", 1.78, 1.74, 1.49], ["Si", 1.73, 1.75, -1.57], ["Zr", -1.72, -1.76, -1.59], ["O", -1.64, -0.43, 2.45], ["O", 0.44, 1.67, -2.56], ["O", -2.92, -1.68, 0.36], ["O", 1.7, 2.93, -0.46]], "0": [["O", -0.28, 1.75, 0.96], ["O", 1.98, 0.51, -0.43], ["O", -1.67, 0.63, -1.08], ["Si", -1.63, 1.87, -0.02], ["Zr", 1.83, -1.77, 0.0], ["O", -0.24, -2.47, 0.6], ["O", 1.8, -0.42, 1.91], ["Zr", -1.43, -1.73, -1.44], ["O", 0.65, -1.8, -1.94], ["Si", -1.4, -1.8, 1.51], ["O", -1.33, -0.47, 2.5], ["Si", 1.9, 1.73, -1.5], ["Zr", 1.94, 1.72, 1.53], ["O", 0.61, 1.68, -2.5], ["O", -2.63, -1.65, 0.44], ["O", -2.72, 1.76, 1.14]], "-1, not settled": [["O", 0.24, -1.9, -0.65], ["O", -1.86, -0.69, 0.79], ["O", 1.48, -0.81, 1.44], ["Si", 1.35, 1.57, -1.02], ["O", -1.95, 0.19, -1.58], ["Zr", -1.99, 1.61, 0.35], ["Si", 1.54, -2.05, 0.38], ["O", 1.46, 0.25, -2.2], ["O", -0.64, 1.44, 2.22], ["Zr", 1.5, 1.53, 1.81], ["O", 0.62, 2.74, 0.05], ["Zr", -1.95, -1.92, -1.16], ["O", 2.73, 1.44, -0.1], ["Si", -1.89, -1.92, 1.86], ["O", 2.69, -1.97, -0.73], ["Zr", 1.47, -1.84, -2.66]], "-2, not settled": [["O", 1.31, 0.25, -1.39], ["O", -0.13, 1.68, 0.98], ["O", -2.29, 0.35, -0.5], ["Si", 1.02, -1.99, 1.38], ["Zr", 1.12, -1.81, -1.62], ["Zr", -2.04, -1.82, -0.06], ["O", 1.0, -0.69, 2.45], ["O", -0.16, -2.7, 0.53], ["Si", 1.2, 2.54, 0.34], ["O", -2.17, -0.57, 1.86], ["O", -0.95, -1.89, -2.03], ["O", 2.29, 1.53, 1.06], ["O", 2.28, -1.86, 0.34], ["Zr", -2.27, 1.54, 1.44], ["Si", -2.24, 1.55, -1.59], ["O", -1.0, 1.52, -2.62]]}}}, "notes": {"on all the methods": ["Charges from +2 to −4 were calculated, in a supercell of 96 atoms whose images lie 11.1 Å apart. There, at one mean-value k-point, away from Γ, VASP relaxed 111 defect structures with PBEsol, and then, with r²SCAN, the best at each charge that the defect held. A relaxation stops, often at its first step in the second functional, once it is predicted to gain under 4 meV more in the first or 8 meV in the second (16 after its first step), and that gain is counted. One that runs out of steps may have up to 50 meV left. The size correction (after Kumagai and Oba) uses a static permittivity of 11.9 to 12.6 by axis. Of the structures in PBEsol, 68 began from random places, at charges of +2, +1, 0, −1, −2, −3 and −4, and two of these came to no usable end. Where PBEsol left other forms near the best there, the lowest few were relaxed in r²SCAN too. Last, twelve in PBEsol began from the best structure of a nearby charge. That stage, with its finds carried to nearby charges, lowered the first supercell's own state by 0.62 eV at −2. Since the first supercell's size can decide between close structures, six more of them, at charges of +2, 0, −1 and −4, were relaxed in r²SCAN in a larger one too. No clearly lower state came of that.", "Only its likeliest places and some random ones were calculated, so a lower one may have been missed.", "A guest that takes a host atom's site, and leaves that atom between the others, can count as this defect too, but the search often misses such forms. The values aren't compared with those of the two as separate defects, which may cost less.", "Only the nearest neighbours are listed, so longer bonds may be left out.", "Every value leaves out spin–orbit coupling, which in r²SCAN hardly changes the host's gap.", "The host was relaxed with its symmetry kept. On a coarser k-mesh that both codes took, VASP's gap with the supercell's PAW files differs from our DFT code's in HSE06 by +0.007 eV (+0.1%), and in DD-RSH-CAM by +0.024 eV (+0.3%).", "DD-RSH-CAM's share of exact exchange comes from the electronic permittivity in r²SCAN, and wasn't made self-consistent. Fitted to the screening in the random-phase approximation on r²SCAN's bands, its inverse range is 1.47 Å⁻¹.", "The search can still miss a lower structure. In 91 settled defects of a random sample, twelve further random starting structures at each charge that they held lowered the least energy at some Fermi level by over 0.1 eV in 11, in r²SCAN's first supercell. The median of those falls was 0.4 eV (17% of the gap), and the largest 1.9 eV. Counting unstable charges too, 27 of 424 states fell by over 0.1 eV. This record's values include no such further random structures.", "To scale any error here, 0.1 eV is 1.6% of this crystal's gap in HSE06. The tests and other runs of ours that the methods' notes cite mostly used earlier builds of the programs."], "on r²SCAN": ["Aligned by the mean electrostatic potential, HSE06's valence-band top lies 0.82 eV below r²SCAN's, and its conduction-band bottom 0.40 eV above r²SCAN's, whose gap is 5.23 eV with the supercell's settings. Unless it is said below, a deep level stays put while those edges move, so its depth changes by that edge's shift.", "With r²SCAN, VASP also relaxed the states that are stable or nearly so in a larger supercell, of 252 atoms whose images lie 14.5 Å apart, and corrected them likewise. That changed their energies by −0.02 eV at +2, −0.06 eV at +1, −0.07 eV at 0, 0.00 eV at −1, +0.03 eV at −2, +0.09 eV at −3 and +0.11 eV at −4. The results include those changes, while the structures and the relaxation that follows a capture are the first cell's. Any other charge takes the change of the nearest one that was repeated. Counting from the valence-band top, the first cell alone gave (+2/0) at 5.14 eV; (0/−1) at 5.79 eV; (−1/−2) at 5.85 eV. Not all of that is settled.", "At a charge of +2, it has 6 O at 1.91 to 2.24 Å. At a charge of +1, with one unpaired electron and 64% of the atoms' spin on one Zr, it has 4 O at 2.00 Å. At a charge of 0, it has 3 O at 2.02 to 2.09 Å, and one O atom has moved 0.8 Å away from it. At a charge of −1, with one unpaired electron and 57% of the atoms' spin on one Zr, it has 3 O at 2.03 to 2.21 Å and 1 Si at 2.31 Å, and one O atom has moved 1.4 Å away from it. At a charge of −2, it has 2 O at 1.92 to 1.95 Å, and one Si atom has moved 1.1 Å away from it.", "At a charge of −4 it or the atoms near it can rearrange, but the best such structure that was found misses being stable by 0.16 eV where it comes nearest: it has 2 Si at 2.29 to 2.31 Å, 3 O at 2.34 to 2.64 Å and 4 Zr at 2.66 to 3.03 Å, and 2 O atoms have moved 1.3 Å away from it.", "At a charge of +1 the defect can capture a hole from the valence-band top, which frees 5.10 eV. The atoms then move, by 6.2 amu^½ Å in mass-weighted distance, and give 1.13 eV to phonons, so the emission peaks at 3.97 eV. Of that relaxation, 0.33 eV is the correction for the cell's size, mostly for the ions' polarisation beyond it. The motion and its forces are only those within the cell. By the forces that set off that motion, the phonons' mean energy is 77 meV. That makes the band 0.69 eV wide at half its height in the cold, and 0.73 eV at 300 K. The two states' parabolas cross 3.5 eV up, which is the classical barrier to capture without light. Any error in HSE06's gap passes into these energies. Stiff modes rule the phonons' mean energy, and far softer ones the atoms' motion, so that Huang–Rhys factor can't be trusted. The hole is taken from its band's edge, though by this method it first traps itself in this crystal, by 0.32 eV, which would lower the zero-phonon line by as much. In our tests of an earlier version of this method in GaN, emission peaks were 0.15 to 0.9 eV too low, or 4 to 26% of its gap.", "At a charge of −1, but for the move of the conduction-band bottom to HSE06's, electrons are bound hardly more deeply than in the perfect crystal, if at all, and may lie on the host. So that charge isn't counted. Whether a charge more negative than 0 is stable isn't known, since that turns on an energy that this method can't give.", "These numbers aren't settled, and are only for information. With the Fermi level at the valence-band top, the formation energy came out at 11.89 eV at a charge of −1, 17.77 eV at −2, 24.48 eV at −3 and 30.83 eV at −4. Counted from the valence-band top, the runs put the level (0/−1) at 5.86 eV and the level (−1/−2) at 5.88 eV.", "With the Fermi level less than 2.10 eV above the valence-band top its energy is below zero, so it would form until it had pushed the Fermi level back.", "The charge +1 is stable by only 0.01 eV, which is within this method's error, so it may not be stable at all. HSE06 often makes so wide a gap too narrow, by a few tenths of an eV or, in the widest, by over 2 eV, so levels may lie further from one edge or both than is given, and one just inside the true gap may be missed. The edges' error also passes into the formation energies of charged states, and of those with a shallow or localised carrier.", "The search was cut short on the side of more negative charges, so one that isn't counted may be stable near the conduction band.", "The chemical potentials rest on energies at 0 K in r²SCAN, by our DFT code, of the elements, the host and any competing phases, each relaxed within its symmetry and searched for lower magnetic states in small cells. Those phases were picked from lists of known and predicted crystals by earlier calculations and learned potentials' estimates, so one may have been missed. Unmeasured cells that seem to be only the host with a little of the guest weren't counted.", "Between the charges 0 and −1 this Zn's Bader charge changes by only 0.10 e, so the carriers that make that difference probably lie mostly on the host's atoms.", "Between the charges −1 and −2 this Zn's Bader charge changes by only 0.06 e, so the carriers that make that difference probably lie mostly on the host's atoms."], "on HSE06": ["Our DFT code then relaxed the perfect cell and nine of the defect's structures in HSE06, on the same lattice. The perfect cell's atoms moved by up to 0.01 Å, which gained 0.02 eV, and the defect's structures were given the same moves beforehand. The valence-band top and the gap of 6.46 eV are HSE06's by our DFT code for the crystal's own cell, whose atoms were relaxed likewise, but on a k-mesh and with its symmetry kept. That widened the gap by 0.01 eV.", "The study in r²SCAN has these doubts. At a charge of −1, but for the move of the conduction-band bottom to HSE06's, electrons are bound hardly more deeply than in the perfect crystal, if at all, and may lie on the host. So that charge isn't counted. Whether a charge more negative than 0 is stable isn't known, since that turns on an energy that this method can't give. The hybrid started only from its structures and what those became in the other hybrid, so a level beside a charge of −1 isn't settled here either.", "At each structure's end our DFT code searched for a lower electronic state, with the net spin free. The atoms were held in that search, so it can miss a state that is lower only once they have moved. For the states that count it found none more than 0.03 eV lower.", "At a charge of −4 the defect was also relaxed from the structure and spin that it has in DD-RSH-CAM, which gave no clearly lower state that it holds tightly.", "With r²SCAN, VASP also relaxed the states that are stable or nearly so in a larger supercell, of 252 atoms whose images lie 14.5 Å apart, and corrected them likewise. That changed their energies by −0.02 eV at +2, −0.06 eV at +1, −0.07 eV at 0, 0.00 eV at −1, +0.03 eV at −2, +0.09 eV at −3 and +0.11 eV at −4. HSE06 wasn't run in that cell, and its energies at those charges are given the same changes. Any other charge takes the change of the nearest one that was repeated.", "As the Fermi level rises through the gap, the defect's charge seems to go from +2 to +1, then 0, then −1, then −2. (+2/+1) lies 5.08 eV above the valence-band top and 1.38 eV below the conduction-band bottom. (+1/0) lies 5.37 eV above the valence-band top and 1.09 eV below the conduction-band bottom. (0/−1) isn't settled, and came out 5.87 eV above the valence-band top and 0.58 eV below the conduction-band bottom. (−1/−2) isn't settled, and came out 5.88 eV above the valence-band top and 0.58 eV below the conduction-band bottom.", "Counting from the valence-band top, the study from r²SCAN's energies, in HSE06's gap of 6.45 eV on r²SCAN's structure, has (+2/+1) at 5.10 eV; (+1/0) at 5.12 eV; (0/−1) at 5.86 eV; (−1/−2) at 5.88 eV. Not all of that study's levels are settled.", "At a charge of +2, it has 6 O at 1.90 to 2.25 Å. At a charge of +1, with one unpaired electron and 61% of the atoms' spin on one Zr, it has 4 O at 1.94 to 1.99 Å. At a charge of 0, it has 3 O at 2.00 to 2.08 Å, and one O atom has moved 0.8 Å away from it. At a charge of −1, with one unpaired electron and 57% of the atoms' spin on one Zr, it has 4 O at 2.02 to 2.46 Å and 1 Si at 2.34 Å, and one O atom has moved 1.4 Å away from it. At a charge of −2, it has 2 O at 1.93 Å, and one Si atom has moved 1.1 Å away from it.", "At a charge of −4 it can rearrange, but the best such structure that was found misses being stable by 0.51 eV where it comes nearest: it has 2 Si at 2.31 Å, 4 O at 2.34 to 2.79 Å and 4 Zr at 2.67 to 3.05 Å, and 2 O atoms have moved 1.3 Å away from it.", "The defect's own relaxation in HSE06 gained 0.01 eV at +2, 0.04 eV at +1, 0.03 eV at 0, 0.04 eV at −1, 0.04 eV at −2, 0.03 eV at −3 and 0.03 eV at −4.", "At a charge of +1 the defect can capture a hole from the valence-band top, which frees 5.08 eV. The atoms then move, by 6.2 amu^½ Å in mass-weighted distance, and give 1.04 eV to phonons, so the emission peaks at 4.04 eV. Of that relaxation, 0.32 eV is the correction for the cell's size, mostly for the ions' polarisation beyond it. The motion and its forces are only those within the cell. By the forces that set off that motion, the phonons' mean energy is 83 meV. That makes the band 0.69 eV wide at half its height in the cold, and 0.72 eV at 300 K. The two states' parabolas cross 3.9 eV up, which is the classical barrier to capture without light. Any error in HSE06's gap passes into these energies. Stiff modes rule the phonons' mean energy, and far softer ones the atoms' motion, so that Huang–Rhys factor can't be trusted. This hybrid's light, as it's calculated here, wasn't checked against measurement.", "HSE06 often makes so wide a gap too narrow, by a few tenths of an eV or, in the widest, by over 2 eV, so levels may lie further from one edge or both than is given, and one just inside the true gap may be missed."], "on DD-RSH-CAM": ["Our DFT code then relaxed the perfect cell and eight of the defect's structures in DD-RSH-CAM, on the same lattice. The perfect cell's atoms moved by up to 0.01 Å, which gained 0.13 eV, and the defect's structures were given the same moves beforehand. The valence-band top and the gap of 8.00 eV are DD-RSH-CAM's by our DFT code for the crystal's own cell, whose atoms were relaxed likewise, but on a k-mesh and with its symmetry kept. That narrowed the gap by 0.01 eV. DD-RSH-CAM's share of exact exchange falls from 100% at short range to 26% at long range, which is the inverse of the crystal's electronic permittivity, and is half way between at 0.3 Å. Where a band edge is made of d levels whose shell isn't full, DD-RSH-CAM's gap can be far too wide: by 1 to 3 eV in the monoxides from MnO to NiO (Liu et al., 2020, J. Phys.: Condens. Matter 32, 015502). In our tests it is 0.7 eV too wide in TiO₂, whose shell is empty, and in LiCoO₂, whose cobalt has no moment, it is 6.5 eV where HSE06 gives 4.2.", "The study in r²SCAN has these doubts. At a charge of −1, but for the move of the conduction-band bottom to HSE06's, electrons are bound hardly more deeply than in the perfect crystal, if at all, and may lie on the host. So that charge isn't counted. Whether a charge more negative than 0 is stable isn't known, since that turns on an energy that this method can't give. The hybrid started only from its structures, so a level beside a charge of −1 isn't settled here either.", "At each structure's end our DFT code searched for a lower electronic state, with the net spin free. The atoms were held in that search, so it can miss a state that is lower only once they have moved. At a charge of −4 the state that counts is that search's, with opposed moments and no net spin, and lies 0.17 eV below the state with no net spin from which the search began, which is part of its gain on relaxing.", "With r²SCAN, VASP also relaxed the states that are stable or nearly so in a larger supercell, of 252 atoms whose images lie 14.5 Å apart, and corrected them likewise. That changed their energies by −0.02 eV at +2, −0.06 eV at +1, −0.07 eV at 0, 0.00 eV at −1, +0.03 eV at −2, +0.09 eV at −3 and +0.11 eV at −4. DD-RSH-CAM wasn't run in that cell, and its energies at those charges are given the same changes. Any other charge takes the change of the nearest one that was repeated.", "As the Fermi level rises through the gap, the defect's charge seems to go from +2 to +1, then 0, then −1, then −2, then −4. (+2/+1) lies 6.03 eV above the valence-band top and 1.97 eV below the conduction-band bottom. (+1/0) lies 6.83 eV above the valence-band top and 1.17 eV below the conduction-band bottom. (0/−1) isn't settled, and came out 6.95 eV above the valence-band top and 1.05 eV below the conduction-band bottom. (−1/−2) isn't settled, and came out 7.08 eV above the valence-band top and 0.92 eV below the conduction-band bottom. (−2/−4) isn't settled, and came out 7.92 eV above the valence-band top and 0.08 eV below the conduction-band bottom. It takes more than one electron at once (negative U), and there the charge −3 lies 0.46 eV higher.", "Counting from the valence-band top, the study from r²SCAN's energies, in HSE06's gap of 6.4 eV, has (+2/+1) at 5.10 eV; (+1/0) at 5.12 eV; (0/−1) at 5.86 eV; (−1/−2) at 5.88 eV. That puts (+2/+1) 1.35 eV, (+1/0) 1.33 eV, (0/−1) 0.59 eV and (−1/−2) 0.57 eV below HSE06's conduction-band bottom. Not all of that study's levels are settled.", "At a charge of +2, it has 6 O at 1.89 to 2.24 Å. At a charge of +1, with one unpaired electron and 65% of the atoms' spin on one Zr, it has 4 O at 1.92 to 2.00 Å. At a charge of 0, it has 3 O at 2.00 to 2.06 Å, and one O atom has moved 0.7 Å away from it. At a charge of −1, with one unpaired electron and 61% of the atoms' spin on one Zr, it has 4 O at 2.02 to 2.42 Å and 1 Si at 2.36 Å, and one O atom has moved 1.4 Å away from it. At a charge of −2, it has 3 O at 1.92 to 2.31 Å, and one Si atom has moved 1.1 Å away from it.", "The defect's own relaxation in DD-RSH-CAM gained 0.03 eV at +2, 0.11 eV at +1, 0.10 eV at 0, 0.14 eV at −1, 0.15 eV at −2, 0.25 eV at −3 and 0.34 eV at −4.", "At a charge of +1 the defect can capture a hole from the valence-band top, which frees 6.03 eV. The atoms then move, by 6.2 amu^½ Å in mass-weighted distance, and give 1.14 eV to phonons, so the emission peaks at 4.89 eV. Of that relaxation, 0.35 eV is the correction for the cell's size, mostly for the ions' polarisation beyond it. The motion and its forces are only those within the cell. By the forces that set off that motion, the phonons' mean energy is 85 meV. That makes the band 0.73 eV wide at half its height in the cold, and 0.76 eV at 300 K. The two states' parabolas cross 5.3 eV up, which is the classical barrier to capture without light. Any error in DD-RSH-CAM's gap passes into these energies. Stiff modes rule the phonons' mean energy, and far softer ones the atoms' motion, so that Huang–Rhys factor can't be trusted. This hybrid's light, as it's calculated here, wasn't checked against measurement.", "That near the conduction-band bottom, and at so high a charge, (−2/−4) may not lie in the gap at all, given the error of the correction for the cell's size. The search stops at a charge of −4, though the defect may have room for more electrons. So a level may be missing where the Fermi level is high."]}, "run_times": ["HSE06 single point, with a search for lower states, in our DFT code, 2 runs (96 to 97 atoms): 467 to 1,209 s each on 8 vCPUs (Intel Xeon).", "HSE06 relaxation, with a search for lower states, in our DFT code, 11 runs (96 to 97 atoms): 445 to 9,437 s each on 8 vCPUs (Intel Xeon).", "HSE06 band edges of the host in our DFT code (12 atoms): 14 s on 16 vCPUs (AMD EPYC).", "HSE06 relaxation of the host's own cell in our DFT code (12 atoms): 37 s on 8 vCPUs (Intel Xeon).", "HSE06 band edges of the host in our DFT code (12 atoms): 145 s on 8 vCPUs (Intel Xeon).", "DD-RSH-CAM single point, with a search for lower states, in our DFT code, 2 runs (96 to 97 atoms): 230 to 566 s each on 8 vCPUs (AMD EPYC).", "DD-RSH-CAM relaxation, with a search for lower states, in our DFT code, 10 runs (96 to 97 atoms): 405 to 6,753 s each on 8 vCPUs (AMD EPYC, Intel Xeon).", "DD-RSH-CAM band edges of the host in our DFT code (12 atoms): 18 s on 16 vCPUs (AMD EPYC).", "DD-RSH-CAM relaxation of the host's own cell in our DFT code (12 atoms): 68 s on 8 vCPUs (AMD EPYC).", "DD-RSH-CAM band edges of the host in our DFT code (12 atoms): 216 s on 8 vCPUs (Intel Xeon).", "HSE06 single point of a reference in our DFT code (2 atoms): 28 s on 8 vCPUs (AMD EPYC).", "r²SCAN single point, with a search for lower states, in our DFT code, 6 runs (96 to 97 atoms): 88 to 161 s each on 8 vCPUs (AMD EPYC, Intel Xeon).", "r²SCAN single point of a reference in our DFT code (2 atoms): 6 s on 8 vCPUs (AMD EPYC).", "G₀W₀ of the host in our DFT code (12 atoms): 8 s on 16 vCPUs (AMD EPYC).", "G₀W₀ of a doped supercell in our DFT code, 3 runs (97 atoms): 71 to 80 s each on 16 vCPUs (AMD EPYC, Intel Xeon)."]}